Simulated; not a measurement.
{"material": "amorphous SiO₂/largely crystalline HfO₂ with an oxide layer of 75% Tl and 25% Al", "family": "dipole layers between amorphous silica and largely crystalline hafnia", "design": {"dopant": "Al", "codopant": "Tl", "share": 75}, "added_cations_1e14_per_cm2": {"Al": 1.81, "Tl": 5.44}, "method": "Learned potentials made this structure. NEP89 quenched the two films, and PET-MAD relaxed them, and then, with every mass set to 25 u, melted the middle of the stack at 5000 K, held it at 3200 K for 4.5 ps, cooled it to 1400 K in 9 ps and then to 100 K, and relaxed it. r²SCAN at 500 eV (PAW, Γ point, dipole correction) then relaxed it for up to 12 steps, towards 0.12 eV/Å. Atoms tagged 0 stayed where the potentials put them, and those tagged 2 moved as one body. The undoped stacks' and crystalline oxides' values were calculated beforehand in the DFT code, with the same PAW files. A threshold shift is the vacuum step of a blank, which is the same stack with a layer of HfO₂, less this stack's.", "check_against_measurements": "This method missed its check: for six elements, differences between mean shifts were 0.32 V off, where 0.25 was allowed and predicting no change gives 0.44. That supports a large change's direction, and not its size. The other quantities are unchecked. Measured with Al alone, in other stacks: +40 mV for each 10¹⁴/cm² (Suarez-Segovia et al., IEEE Electron Device Letters), and +0.12 V for 0.56 nm of its oxide (Zheng et al., IEEE Transactions on Electron Devices, 2022). No measured shift was compared for Tl.", "limits": "There is no silicon channel, gate metal or fixed charge, and the layer was put at the interface by hand. The potentials have no explicit long-range electrostatics. PET-MAD's energies favour large dipoles more than r²SCAN's do, so it probably exaggerates differences between layers. The slab's free faces can set its gap. The melt's height is fixed by an assumed volume for each oxide, which the added thickness mostly repeats.", "note": "This is one small glass. Its step scatters from glass to glass by 0.6 to 1.2 V, depending on the layer, so only the mean of many is a prediction. A state's shares are as the DFT code divides it among the atoms, and another division would give other shares.", "zero_of_the_shifts": "The blank only adds HfO₂ to HfO₂, which should shift nothing, yet its vacuum step lies 0.26 ± 0.05 V from that of the stack with no layer, for an unknown cause. So the zero of these shifts is unsure by about that much, and those from the blank were mostly more negative than the measured ones.", "threshold_shift_of_all_cells_V": {"mean": -1.077, "standard_error": 0.091, "cells": 123, "mean_from_the_stack_with_no_layer": -0.815}, "r2SCAN": {"vacuum_step_hafnia_less_silica_eV": -1.251, "slab_gap_eV": 3.226, "highest_filled_state_shares": {"Si": 0.02, "O": 0.57, "Hf": 0.02, "Tl": 0.39, "Al": 0.0}, "lowest_empty_state_shares": {"Si": 0.01, "O": 0.31, "Hf": 0.04, "Tl": 0.64, "Al": 0.0}, "threshold_shift_V": -1.151, "largest_force_left_eV_per_angstrom": 0.05, "dopants": {"Al": {"effective_coordination_number": 3.97, "oxygen_bond_angstrom": 1.778, "share_of_its_oxygens_on_Si": 0.5, "share_of_its_oxygens_on_Hf": 0.5}, "Tl": {"effective_coordination_number": 4.15, "oxygen_bond_angstrom": 2.708, "share_of_its_oxygens_on_Si": 0.58, "share_of_its_oxygens_on_Hf": 0.54}}, "Si_O_Si_bridges": 44, "oxygens_on_one_Si": 8, "O_O_bonds": 0}, "structure_from_the_learned_potentials": {"cell_angstrom": [10.5, 10.5, 29.0], "elements": "Si O O O O O Si Si Si O O Si O O O O Si O Si O O Si Si O O O Si O O Si O O Si Si O Si O Si O O Si Si Si O O O O O Si O O O O O O O O O Si O O O Si O Si O Si O O O Si O Hf Hf Hf O O O O O O O O O O O O Hf Hf Hf O O Hf Hf Hf O Hf Hf O Hf Hf O O O O O Hf O O O Hf Hf O Hf O O O Hf O Hf O O O O O O O O Hf O O O O O O Hf Hf Hf O Hf O O O O Tl Tl Tl O O O Al Al Tl Tl O O Tl O", "tags": "11100010111010010101100000010100011110001100100101010010101101101001010122221122211221111112112221212121112211112111221221111222221221212221112211111111111111", "positions_angstrom": [[9.738, 6.112, 10.874], [9.191, 5.011, 9.822], [4.34, 10.139, 9.899], [1.648, 9.165, 5.653], [3.771, 7.743, 5.275], [7.476, 1.032, 5.916], [2.986, 2.581, 12.167], [8.667, 5.42, 8.329], [7.22, 5.074, 15.553], [1.998, 1.322, 12.214], [5.898, 3.976, 10.988], [5.131, 8.196, 6.062], [0.01, 0.084, 12.911], [7.151, 5.95, 8.209], [3.136, 3.356, 7.218], [4.992, 5.297, 13.125], [9.757, 3.975, 6.306], [9.256, 5.855, 12.407], [4.71, 3.02, 7.19], [3.818, 2.39, 10.806], [1.903, 4.33, 9.374], [0.182, 9.459, 6.269], [2.316, 7.725, 5.971], [6.136, 0.165, 7.938], [9.752, 8.157, 5.931], [8.655, 4.036, 7.495], [6.038, 0.501, 6.378], [1.945, 9.515, 11.062], [9.465, 2.635, 5.501], [2.132, 5.01, 10.814], [4.958, 1.707, 6.252], [1.26, 6.576, 5.552], [10.224, 6.617, 6.116], [3.524, 9.068, 10.869], [4.06, 2.625, 13.353], [5.325, 2.62, 10.292], [7.237, 4.669, 18.866], [5.891, 5.716, 7.22], [1.317, 1.88, 8.52], [0.708, 3.971, 7.024], [5.895, 10.388, 9.545], [5.201, 5.383, 11.527], [0.189, 0.71, 8.678], [9.818, 6.382, 7.688], [7.762, 8.086, 12.597], [0.458, 9.828, 7.845], [9.933, 0.17, 5.553], [6.279, 1.272, 10.411], [9.016, 1.282, 6.269], [2.009, 3.914, 12.036], [6.062, 6.858, 6.046], [0.02, 0.535, 10.298], [9.345, 1.273, 7.89], [4.539, 5.926, 8.112], [3.498, 7.75, 9.896], [2.402, 7.455, 7.581], [8.807, 7.411, 10.399], [9.585, 5.311, 5.378], [0.982, 0.2, 11.6], [3.683, 5.479, 10.906], [4.741, 8.423, 7.633], [6.2, 6.609, 11.043], [8.709, 6.992, 13.464], [5.104, 2.772, 8.734], [7.315, 7.808, 11.014], [5.697, 9.625, 5.555], [1.774, 3.389, 8.089], [0.886, 6.086, 10.953], [5.662, 4.224, 6.62], [6.052, 5.828, 16.403], [3.788, 7.325, 8.388], [6.815, 9.166, 10.235], [4.306, 4.47, 23.285], [7.806, 9.722, 23.304], [6.055, 1.805, 22.189], [7.806, 0.69, 21.911], [9.685, 4.218, 19.164], [0.947, 1.726, 17.94], [6.057, 8.428, 23.673], [4.306, 3.216, 21.7], [7.809, 8.471, 21.718], [7.475, 7.29, 18.177], [9.536, 7.35, 16.775], [6.053, 5.617, 23.718], [6.052, 0.371, 23.725], [4.066, 1.864, 17.434], [6.139, 1.998, 19.989], [0.558, 8.215, 19.511], [4.341, 8.587, 19.576], [5.746, 5.926, 18.411], [5.943, 7.2, 20.122], [4.306, 0.689, 21.903], [0.635, 8.233, 15.931], [0.799, 3.058, 19.481], [4.305, 9.724, 23.3], [0.805, 0.69, 21.904], [0.805, 4.471, 23.291], [7.964, 2.889, 19.463], [4.308, 8.469, 21.717], [4.263, 1.442, 19.338], [7.804, 4.469, 23.289], [8.323, 1.67, 17.864], [2.555, 0.374, 23.721], [1.442, 1.879, 15.138], [6.035, 9.729, 19.259], [4.094, 4.94, 18.707], [2.557, 7.059, 22.198], [9.552, 3.178, 23.664], [1.734, 4.141, 17.866], [2.598, 2.225, 20.089], [2.571, 6.091, 18.07], [9.08, 5.907, 18.127], [9.558, 8.43, 23.674], [7.635, 8.624, 19.655], [1.774, 9.497, 14.816], [1.992, 6.779, 16.221], [7.806, 5.945, 21.905], [9.555, 1.808, 22.193], [0.625, 6.436, 18.584], [9.557, 7.061, 22.199], [2.557, 5.618, 23.718], [2.516, 7.417, 19.926], [0.906, 9.194, 17.788], [9.339, 7.208, 20.069], [9.694, 1.863, 20.085], [2.557, 3.178, 23.656], [0.801, 3.217, 21.707], [9.556, 0.373, 23.725], [2.556, 1.807, 22.187], [7.805, 3.218, 21.704], [9.329, 9.652, 19.218], [9.555, 5.618, 23.719], [0.807, 5.942, 21.904], [3.344, 10.226, 19.345], [0.806, 8.468, 21.717], [9.967, 0.448, 17.768], [0.805, 9.724, 23.3], [6.056, 7.06, 22.197], [6.054, 3.176, 23.658], [2.505, 2.763, 16.574], [3.516, 4.111, 15.513], [9.936, 7.682, 14.207], [4.307, 5.943, 21.9], [2.556, 8.43, 23.671], [6.565, 1.469, 16.126], [0.636, 4.827, 14.596], [4.066, 10.306, 14.147], [6.446, 3.786, 14.889], [8.534, 4.776, 16.444], [9.953, 10.394, 15.831], [0.707, 0.371, 14.594], [4.759, 3.96, 14.273], [7.49, 8.483, 16.032], [7.975, 0.324, 12.765], [7.665, 6.195, 14.415], [4.234, 8.859, 12.267], [4.221, 7.2, 14.862], [4.263, 7.437, 17.928]]}, "structure_after_r2SCAN": {"cell_angstrom": [10.5, 10.5, 29.0], "elements": "Si O O O O O Si Si Si O O Si O O O O Si O Si O O Si Si O O O Si O O Si O O Si Si O Si O Si O O Si Si Si O O O O O Si O O O O O O O O O Si O O O Si O Si O Si O O O Si O Hf Hf Hf O O O O O O O O O O O O Hf Hf Hf O O Hf Hf Hf O Hf Hf O Hf Hf O O O O O Hf O O O Hf Hf O Hf O O O Hf O Hf O O O O O O O O Hf O O O O O O Hf Hf Hf O Hf O O O O Tl Tl Tl O O O Al Al Tl Tl O O Tl O", "tags": "11100010111010010101100000010100011110001100100101010010101101101001010122221122211221111112112221212121112211112111221221111222221221212221112211111111111111", "positions_angstrom": [[9.674, 6.146, 10.847], [9.166, 5.008, 9.821], [4.247, 10.167, 9.837], [1.648, 9.165, 5.653], [3.771, 7.743, 5.275], [7.476, 1.032, 5.916], [2.852, 2.592, 12.103], [8.667, 5.42, 8.329], [6.976, 5.057, 15.413], [1.88, 1.325, 12.142], [5.804, 3.973, 11.008], [5.131, 8.196, 6.062], [-0.112, 0.051, 12.852], [7.151, 5.95, 8.209], [3.136, 3.356, 7.218], [4.828, 5.316, 13.105], [9.757, 3.975, 6.306], [9.167, 5.871, 12.362], [4.71, 3.02, 7.19], [3.714, 2.418, 10.755], [1.844, 4.362, 9.347], [0.182, 9.459, 6.269], [2.316, 7.725, 5.971], [6.136, 0.165, 7.938], [9.752, 8.157, 5.931], [8.655, 4.036, 7.495], [6.038, 0.501, 6.378], [1.877, 9.496, 11.053], [9.465, 2.635, 5.501], [2.046, 5.041, 10.784], [4.958, 1.707, 6.252], [1.26, 6.576, 5.552], [10.224, 6.617, 6.116], [3.467, 9.096, 10.838], [3.9, 2.627, 13.308], [5.246, 2.62, 10.3], [6.864, 4.598, 18.672], [5.891, 5.716, 7.22], [1.317, 1.88, 8.52], [0.708, 3.971, 7.024], [5.817, 10.398, 9.528], [5.099, 5.387, 11.517], [0.189, 0.71, 8.678], [9.818, 6.382, 7.688], [7.641, 8.09, 12.53], [0.458, 9.828, 7.845], [9.933, 0.17, 5.553], [6.178, 1.26, 10.44], [9.016, 1.282, 6.269], [1.887, 3.93, 11.985], [6.062, 6.858, 6.046], [-0.044, 0.515, 10.269], [9.345, 1.273, 7.89], [4.539, 5.926, 8.112], [3.487, 7.762, 9.889], [2.402, 7.455, 7.581], [8.716, 7.414, 10.35], [9.585, 5.311, 5.378], [0.891, 0.17, 11.575], [3.597, 5.494, 10.87], [4.741, 8.423, 7.633], [6.107, 6.594, 11.009], [8.536, 6.978, 13.398], [5.104, 2.772, 8.734], [7.212, 7.801, 10.957], [5.697, 9.625, 5.555], [1.774, 3.389, 8.089], [0.82, 6.138, 10.92], [5.662, 4.224, 6.62], [5.771, 5.808, 16.211], [3.788, 7.325, 8.388], [6.716, 9.153, 10.182], [3.92, 4.385, 23.115], [7.42, 9.638, 23.134], [5.67, 1.721, 22.019], [7.42, 0.606, 21.741], [9.303, 4.171, 19.068], [0.577, 1.707, 17.77], [5.672, 8.344, 23.503], [3.921, 3.132, 21.531], [7.424, 8.387, 21.548], [7.103, 7.244, 18.018], [9.217, 7.412, 16.751], [5.668, 5.533, 23.548], [5.667, 0.287, 23.555], [3.731, 1.759, 17.332], [5.774, 1.926, 19.832], [0.172, 8.154, 19.361], [3.953, 8.506, 19.418], [5.397, 5.871, 18.222], [5.567, 7.118, 19.951], [3.92, 0.605, 21.733], [0.358, 8.218, 15.87], [0.428, 3.009, 19.327], [3.919, 9.64, 23.13], [0.42, 0.606, 21.734], [0.42, 4.387, 23.121], [7.585, 2.839, 19.315], [3.922, 8.385, 21.547], [3.893, 1.323, 19.232], [7.418, 4.385, 23.119], [7.939, 1.631, 17.704], [2.17, 0.29, 23.551], [1.206, 1.883, 15.011], [5.631, 9.672, 19.13], [3.762, 4.86, 18.517], [2.172, 6.975, 22.028], [9.166, 3.093, 23.494], [1.372, 4.098, 17.738], [2.211, 2.128, 19.924], [2.222, 6.022, 17.945], [8.739, 5.876, 18.017], [9.173, 8.346, 23.504], [7.244, 8.57, 19.5], [1.532, 9.49, 14.82], [1.643, 6.708, 16.102], [7.42, 5.861, 21.735], [9.169, 1.724, 22.023], [0.274, 6.366, 18.462], [9.171, 6.976, 22.029], [2.172, 5.534, 23.548], [2.154, 7.325, 19.774], [0.578, 9.2, 17.71], [8.945, 7.144, 19.908], [9.332, 1.776, 19.894], [2.171, 3.094, 23.486], [0.415, 3.133, 21.537], [9.171, 0.289, 23.555], [2.17, 1.722, 22.017], [7.419, 3.134, 21.534], [8.939, 9.582, 19.075], [9.17, 5.534, 23.549], [0.422, 5.858, 21.735], [2.93, 10.126, 19.233], [0.42, 8.384, 21.547], [9.599, 0.432, 17.672], [0.42, 9.64, 23.13], [5.671, 6.976, 22.027], [5.669, 3.092, 23.488], [2.224, 2.732, 16.487], [3.262, 4.082, 15.453], [9.719, 7.688, 14.181], [3.921, 5.858, 21.73], [2.17, 8.346, 23.501], [6.21, 1.444, 16.019], [0.365, 4.726, 14.563], [3.83, 10.351, 14.112], [6.234, 3.737, 14.79], [8.282, 4.775, 16.318], [9.651, 10.427, 15.723], [0.471, 0.356, 14.556], [4.54, 3.974, 14.238], [7.213, 8.471, 15.908], [7.845, 0.312, 12.779], [7.461, 6.151, 14.271], [4.197, 8.928, 12.227], [3.879, 7.232, 14.767], [3.902, 7.373, 17.75]]}, "run_times": ["melt and quench of 2 cells with the learned potential PET-MAD, 64 runs (158 atoms): 2,006 to 5,754 s each on 4 vCPUs (AMD EPYC, Intel Xeon).", "r²SCAN relaxation, 123 runs (158 atoms): 98 to 1,261 s each on 16 vCPUs (AMD EPYC, Intel Xeon).", "HSE06 single point, 4 runs (158 atoms): 378 to 661 s each on 16 vCPUs (AMD EPYC, Intel Xeon)."]}